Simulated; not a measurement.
{"formula": "RbKIn2Pb2", "space_group": "P4mm", "property": "electric field gradients and quadrupole couplings", "method": {"name": "r²SCAN", "program": "dft", "known_error": "In our tests on 74 crystals, 83 quadrupole couplings of various elements lay typically 10% from the measured ones, and within 25% four times in five, though small ones can be far off."}, "notes": ["The gradients are for atoms at rest. Vzz is the tensor's principal value of largest size. A coupling is the size of eQVzz/h, for the isotope's tabulated quadrupole moment Q (Stone, IAEA, INDC(NDS)-0833, 2021). A site's number counts its element's sites in the structure's order.", "Spin–orbit coupling is left out, which can move the gradients at and beside In and Pb. In our tests it moved some heavy elements' by next to nothing, and Bi's in Bi₂Se₃ by over half.", "We haven't compared a gradient at Pb1 and Pb2 with measurement, so the known error doesn't cover it."], "values": {"sites": {"Rb": {"Vzz_1e21_V_per_m2": -0.35, "asymmetry": 0.0, "isotope": "87Rb", "quadrupole_coupling_size_MHz": 1.14, "highest_NQR_line_MHz": 0.568}, "K": {"Vzz_1e21_V_per_m2": 0.4, "asymmetry": 0.0, "isotope": "39K", "quadrupole_coupling_size_MHz": 0.581, "highest_NQR_line_MHz": 0.291}, "In": {"Vzz_1e21_V_per_m2": -7.86, "asymmetry": 0.09, "Vzz_axis": "along c", "isotope": "115In", "quadrupole_coupling_size_MHz": 147, "highest_NQR_line_MHz": 24.4}, "Pb1": {"Vzz_1e21_V_per_m2": -14.9, "asymmetry": 0.0}, "Pb2": {"Vzz_1e21_V_per_m2": -13.8, "asymmetry": 0.0}}}, "structure": {"cell": {"a": 4.975, "c": 8.831}, "sites": [["Rb", "1a", 0, 0, 0], ["K", "1b", 0.5, 0.5, 0.3332], ["In", "2c", 0.5, 0, 0.6575], ["Pb", "1a", 0, 0, 0.4443], ["Pb", "1b", 0.5, 0.5, 0.8694]], "relaxed_in": "r²SCAN", "starting_structure": "a calculated one from the Open Quantum Materials Database"}, "ground_state": {"method": "r²SCAN", "program": "dft", "energy_above_hull_meV_per_atom": 2, "magnetic_order": "none"}, "notes_on_the_results": {"notes": ["By Löwdin's projections, In's p orbital along the axis of Vzz holds 0.72 electrons, and the two across it 0.57 each on average. These counts move charge from anions to cations, so they compare only between sites with like neighbours, and to about 0.03 electron. In our tests an imbalance of under 0.2 electron followed the gradient poorly.", "At Rb, K, Pb1 and Pb2, a coarser mesh of k-points may change the gradient by up to a quarter, or by 0.04 × 10²¹ V/m² where it is small.", "The remaining notes are on the crystal's structure and ground state.", "Spin–orbit coupling takes the ground state's density of states at the Fermi level from 0.21 to 0.07 per eV per atom."]}, "run_times": {"this_property": ["r²SCAN single point with electric field gradients (6 atoms, 1,960 k-points): 14 s on 16 vCPUs (Intel Xeon).", "r²SCAN single point with electric field gradients (6 atoms, 810 k-points): 25 s on 4 vCPUs (Intel Xeon).", "r²SCAN single point (6 atoms, 392 k-points): 24 s on 4 vCPUs (Intel Xeon).", "Together these used 7.0 vCPU-minutes."]}}